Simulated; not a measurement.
{"formula": "Ba2NiTe2F2", "space_group": "P-4m2", "property": "altermagnetism and spin splitting", "method": {"name": "r²SCAN", "program": "dft", "known_error": "Its classing of a given order agreed with a second analysis for all 137 antiferromagnets in our tests, so it is as sure as the calculated order and structure."}, "notes": ["In the calculated order, spins are opposed in all of the Ni–Ni pairs at 4.48 Å and in none at 6.34 Å. The real crystal's pattern can be another.", "The values leave out spin–orbit coupling."], "caution": "The crystal's structure or ground state is in some doubt; see the notes after the results.", "structure": {"cell": {"a": 4.48, "c": 8.71}, "sites": [["Ba", "2g", 0, 0.5, 0.3336], ["Ni", "1a", 0, 0, 0], ["Te", "2g", 0, 0.5, 0.8664], ["F", "1c", 0.5, 0.5, 0.5], ["F", "1d", 0, 0, 0.5]], "relaxed_in": "r²SCAN", "starting_structure": "a calculated one from the Open Quantum Materials Database"}, "values": {"is_altermagnet": false, "largest_spin_moment_within_a_sphere_μB": 0.56}, "ground_state": {"method": "r²SCAN", "program": "dft", "energy_above_hull_meV_per_atom": 65, "magnetic_order": "antiferromagnetic"}, "notes_on_the_results": {"notes": ["It isn't an altermagnet, since a translation takes one spin's atoms to the other's, which makes the two spins' bands the same at every k-point. None of the orders that were searched is one.", "The remaining notes are on the crystal's structure and ground state.", "Only some starts reach its moments, and DFT often gives such a metal moments that the real one lacks, so this one's may not be real."]}}